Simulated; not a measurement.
{"formula": "SrIr2GaSi", "space_group": "P4/nmm", "property": "optical response and colour of a metal", "method": {"name": "r²SCAN", "program": "dft", "known_error": "In our tests on 21 metals, its reflectance near 633 nm missed the measured one by 4 percentage points in the median, but by 19 to 28 in copper, TiN and AuAl₂, and in an earlier test by 38 in VN."}, "notes": ["The spectrum is that of independent particles, without local fields or spin–orbit coupling. The free electrons' damping isn't calculated, but taken as 0.1 eV. The transitions between bands are smeared by 0.1 eV, and their lifetimes, which would smooth peaks and dips, are left out.", "A reflectance is a flat surface's at normal incidence, and the colour is that of its mirror reflection in daylight. They and ε are means over polarisations. The film is free-standing and has that mean ε, and the sunlight is AM1.5G. The sphere is far smaller than the wavelength, and a value for a range is a mean over photon energy.", "The lowest plasmon is taken as the first energy at which ε₁ rises through zero with an ε₂ under 2, or under 5 if that zero is sharp. The strongest peak of energy loss can lie far higher. Over 8 eV ε₁ often grazes zero, so the plasmon can be many eV wide, and another zero could have counted. Its energy hasn't been tested against measurement."], "structure": {"origin_choice": 2, "cell": {"a": 4.204, "c": 10.223}, "sites": [["Sr", "2c", 0.25, 0.25, 0.2497], ["Ir", "2a", 0.75, 0.25, 0], ["Ir", "2c", 0.25, 0.25, 0.6422], ["Ga", "2b", 0.75, 0.25, 0.5], ["Si", "2c", 0.25, 0.25, 0.8804]], "relaxed_in": "r²SCAN", "starting_structure": "a calculated one from the Open Quantum Materials Database"}, "values": {"unscreened_plasma_energy_of_free_electrons_eV": 4.01, "least_unscreened_plasma_energy_over_polarisations_eV": 3.72, "polarisation_of_plasmon_and_onset": "across c", "lowest_plasmon_eV": 16.68, "interband_onset_eV": null, "reflectance_percent": {"450 nm": 50, "550 nm": 54, "633 nm": 55, "650 nm": 55}, "permittivity_at_633_nm": {"ε1": 1.3, "ε2": 21}, "interband_ε2": {"0.5 eV": 34, "0.75 eV": 48, "1 eV": 36, "1.25 eV": 23, "1.5 eV": 21, "2 eV": 21, "3 eV": 13, "5 eV": 4.7}, "colour_CIELAB": {"L*": 78, "a*": 2, "b*": 4, "C*": 4}, "sunlight_absorbed_by_an_opaque_piece_percent": 43, "daylight_through_a_10_nm_film_percent": 25, "width_of_hyperbolic_range_eV": 0.0, "absorption_of_a_small_sphere_in_water_um2_per_um3": {"400 to 700 nm": 17, "700 to 1350 nm": 5.2}, "mean_interband_ε2_from_800_to_2500_nm": 33}, "ground_state": {"method": "r²SCAN", "program": "dft", "energy_above_hull_meV_per_atom": 4, "magnetic_order": "none"}, "notes_on_the_results": {"notes": ["The free electrons' plasma energy is 4.01 eV (4.1 across c and 3.7 along c). The plasmon is given for light polarised across c, where the crystal conducts best. That polarisation's ε₁ first rises through zero at 0.93 eV, but with an ε₂ of 25 that is too damped to count as a plasmon. The lowest zero that is sharp, or has little loss, is the plasmon at 16.68 eV.", "Up to 8 eV, the mean ε₂ of the transitions between bands has a local peak of 49 at 0.8 eV. For light polarised across c, the ε₂ of the transitions between bands is already over 1 at 0.3 eV, the lowest energy that is looked at, so no onset is given. A clear window, in which it stays under 1 just above the plasmon, is looked for only where the plasmon lies under 5 eV.", "At 633 nm, by axis, ε is 5.0 + 24i across c and −6.2 + 15i along c. Depending on the polarisation, it reflects 53% across c and 59% along c, a contrast of 5 points by the unrounded values.", "Between 0.5 and 5 eV, a small sphere of it in water absorbs with its most prominent peak at 4.82 eV, where its cross-section for each volume is 76 μm² per μm³ and ε is −1.4 + 5.1i for the polarisation that absorbs most. The sphere's plasmon needs ε₁ near −3.5 and a small ε₂.", "From 0.93 eV to 2.14 eV, ε₁ is negative for one polarisation and positive for another, and that is the widest of several such stretches. But to count as hyperbolic it has to be larger in size than ε₂ in both, and no such range is 0.05 eV wide. Within that stretch it comes nearest at 1.40 eV, where ε is 8.4 + 21i across c and −18 + 26i along c."]}, "run_times": {"this_property": ["r²SCAN single point with independent-particle optics (10 atoms, 300 k-points, 84 empty bands): 19 min on 4 vCPUs (AMD EPYC)."]}}